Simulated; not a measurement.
{"formula": "Pd2MnSn", "space_group": "Fm-3m", "property": "relaxed structure and ground state", "method": {"name": "LAK", "program": "VASP 6.6.1", "in_general": "The crystal is relaxed with density functional theory in VASP, a plane-wave PAW code, using LAK, a meta-GGA functional, with spin. DFT starts from a learned potential's guess (PET-MAD or PET-OMat) where that lies near the starting structure, and from the starting structure too where the guess goes far. A few collinear magnetic orders are tried wherever a moment survives, and the relaxation keeps the starting symmetry unless such an order lowers it. All this is at 0 K, for perfectly ordered crystals, without zero-point energy, spin–orbit coupling, a Hubbard U or long-range dispersion forces. VASP gives the energies, forces and stresses, and our own optimiser moves the atoms and the cell, with the stress corrected for the finite cutoff."}, "values": {"volume_Å3_per_atom": 17.42, "density_g_per_cm3": 9.21, "formation_energy_eV_per_atom": -0.427, "band_gap_eV": 0.0, "magnetic_order": "ferromagnetic", "net_spin_moment_μB_per_formula_unit": 4.39, "largest_atomic_spin_moment_μB": 4.3}, "structure": {"cell": {"a": 6.532}, "sites": [["Pd", "8c", 0.25, 0.25, 0.25], ["Mn", "4a", 0, 0, 0], ["Sn", "4b", 0.5, 0.5, 0.5]], "relaxed_in": "LAK", "starting_structure": "a measured one from the Crystallography Open Database", "before_relaxation": {"space_group": "Fm-3m", "cell": {"a": 6.383}, "sites": [["Pd", "8c", 0.25, 0.25, 0.25], ["Mn", "4a", 0, 0, 0], ["Sn", "4b", 0.5, 0.5, 0.5]]}}, "measured": ["Measured at an unlisted temperature: a = 6.383 Å (Physica Status Solidi, Sectio A: Applied Research 3, 959, 1970; COD 1538726). The relaxed volume is 7.2% larger."], "notes_on_the_results": {"notes": ["Relaxed Pd₂MnSn: space group Fm-3m, 4 atoms in the primitive cell, 17.42 Å³ per atom, 9.21 g/cm³", "Neighbours: Pd has 4 Mn at 2.83 Å, 4 Sn at 2.83 Å and 6 Pd at 3.27 Å. Mn has 8 Pd at 2.83 Å and 6 Sn at 3.27 Å. Sn has 8 Pd at 2.83 Å and 6 Mn at 3.27 Å.", "Formation energy: −0.427 eV per atom, from fcc Pd (space group Fm-3m, ferromagnetic in LAK, unlike the real metal), antiferromagnetic δ-Mn (space group Im-3m, not its usual form) and grey Sn (space group Fd-3m).", "Magnetism: ferromagnetic, with a net moment of 4.39 μB per formula unit (μ₀M = 0.735 T). The moments within atomic spheres, whose radii are about 0.4 of each atom's shortest bond and so grow with it, are Pd 0.09, Mn 4.30, Sn −0.04 μB.", "This is the lowest state found from five collinear starts. On the structure relaxed from parallel spins, rougher runs with fewer k-points give the states these energies in meV per Mn, by the share of Mn–Mn pairs that are opposed: parallel, 0; 1/4 at 4.62 Å and half at 6.53 Å, +12.6; 2/3 at 4.62 Å and 1/3 at 6.53 Å, +22; half at 4.62 Å and all at 6.53 Å, +29. With each relaxed and with the full k-points, the best other state lies 34 meV per Mn higher. The list leaves out further states, from +60 up.", "Band gap (LAK): none, so it is a metal. The density of states at the Fermi level, averaged over about 0.1 eV, is 0.38 per eV per atom. Its spin polarisation is 9%, in favour of the minority spin."]}, "run_times": {"this_calculation": ["VASP, LAK single point, 6 runs (spin-polarised, light settings): from 71 s (4 atoms, 4×4×4 k-mesh) to 7.5 min (8 atoms, 256 k-points) on 4 vCPUs (AMD EPYC), summing to 18 min.", "VASP, LAK single point, 5 runs (spin-polarised): from 5.4 min (8 atoms, 392 k-points) to 44 min (16 atoms, 196 k-points) on 16 vCPUs, summing to 1.8 h.", "The learned potential PET-OMat, finite-difference Hessian to precondition DFT's relaxation, 3 runs: from 9 s to 12 s (both of those: 4 atoms) on 4 vCPUs (AMD EPYC), summing to 31 s.", "VASP, LAK relaxation (4 atoms, 7×7×7 k-mesh, spin-polarised, 4 steps): 5.8 min on 4 vCPUs (AMD EPYC).", "VASP, LAK relaxation, 2 runs (spin-polarised): 10 min (4 atoms, 12×12×12 k-mesh, 3 steps) and 11 min (8 atoms, 196 k-points, 4 steps) on 16 vCPUs (Intel Xeon).", "VASP, LAK single point with band energies (4 atoms, 12×12×12 k-mesh, bands at 72 k-points, spin-polarised): 4.5 min on 16 vCPUs (AMD EPYC).", "Together these used 38 vCPU-hours."]}}